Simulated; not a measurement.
{"formula": "Cs2P3", "space_group": "Fmmm", "property": "Seebeck coefficient against doping and temperature", "of": {"carriers": "electrons"}, "method": {"name": "Boltzmann equation at a constant relaxation time, on r²SCAN's bands with spin–orbit coupling and without rVV10", "program": "The DFT code and BoltzTraP2 26.3.1", "known_error": "In our only tests with gaps over 1 eV in r²SCAN, on three oxides and TiCoSb, whose gaps reach 2.2 eV, it fell short of all 14 measured coefficients, typically by a third."}, "notes": ["BoltzTraP2 interpolated the bands from 148 k-points that symmetry leaves distinct, and misses further points near the edges by about 3 meV.", "Each mass is that of one parabolic band with as many electrons and the same conductivity or Seebeck coefficient. Those are of the electrons alone, and count the undoped crystal's own among them.", "The values without an axis are for grains of all orientations side by side.", "While one sign of carrier conducts, the coefficient depends on how the relaxation time changes with energy, and not on its length. The second set of values has scattering in proportion to the density of states, which in doped crystals missed measurements by more, nearly always falling short, and sometimes had the wrong sign.", "The highest power factor is sought among the dopings of 10¹⁷ to 10²¹ per cm³ that give the coefficient the carriers' own sign, and leave the Fermi level within 0.5 eV of the gap.", "Doping only moves the Fermi level in the static crystal's bands, which is crude at 10²¹ per cm³. Phonon drag and polarons are left out, and whether the crystal can be so doped or so heated isn't calculated."], "caution": "Some of these results are doubtful; see the notes after them.", "structure": {"cell": {"a": 9.389, "b": 9.996, "c": 14.922}, "sites": [["Cs", "8f", 0.25, 0.25, 0.25], ["Cs", "8h", 0, 0.2135, 0], ["P", "8i", 0, 0, 0.355], ["P", "16n", 0.1977, 0, 0.428]], "relaxed_in": "r²SCAN+rVV10", "starting_structure": "a measured one from the Crystallography Open Database"}, "values": {"net_doping_per_cm3": [1e+18, 1e+19, 1e+20, 1e+21], "seebeck_coefficient_microvolt_per_K": {"300 K": [-485, -293, -141, -42], "600 K": [-611, -414, -229, -79], "900 K": [-610, -475, -283, -110]}, "seebeck_coefficient_with_scattering_by_density_of_states_microvolt_per_K": {"300 K": [-401, -208, -55, 12], "600 K": [-512, -315, -135, -17], "900 K": [-522, -385, -195, -45]}, "seebeck_coefficient_by_axis_microvolt_per_K": {"a": {"300 K": [-508, -316, -162, -85], "600 K": [-659, -462, -277, -128], "900 K": [-660, -525, -332, -148]}, "b": {"300 K": [-483, -291, -138, -52], "600 K": [-612, -415, -231, -90], "900 K": [-570, -479, -287, -116]}, "c": {"300 K": [-482, -290, -137, -16], "600 K": [-597, -400, -213, -45], "900 K": [-613, -454, -260, -83]}}, "conductivity_over_relaxation_time_1e18_per_ohm_m_s": {"300 K": [0.042, 0.41, 3.7, 23], "600 K": [0.032, 0.31, 2.9, 19], "900 K": [0.026, 0.24, 2.3, 16]}, "conductivity_over_relaxation_time_by_axis_1e18_per_ohm_m_s": {"a": {"300 K": [0.015, 0.15, 1.5, 15], "600 K": [0.015, 0.15, 1.5, 15], "900 K": [0.015, 0.14, 1.4, 13]}, "b": {"300 K": [0.036, 0.35, 3.1, 19], "600 K": [0.027, 0.27, 2.5, 17], "900 K": [0.023, 0.2, 2.0, 15]}, "c": {"300 K": [0.074, 0.73, 6.4, 34], "600 K": [0.053, 0.53, 4.8, 26], "900 K": [0.04, 0.37, 3.4, 21]}}, "undoped_seebeck_coefficient_microvolt_per_K": {"600 K": -158, "900 K": -120}, "undoped_seebeck_coefficient_with_scattering_by_density_of_states_microvolt_per_K": {"600 K": -141, "900 K": -81}, "undoped_seebeck_coefficient_by_axis_microvolt_per_K": {"a": {"600 K": -139, "900 K": -156}, "b": {"600 K": 172, "900 K": 102}, "c": {"600 K": -446, "900 K": -305}}, "undoped_conductivity_over_relaxation_time_1e18_per_ohm_m_s": {"600 K": 0.00018, "900 K": 0.01}, "undoped_conductivity_over_relaxation_time_by_axis_1e18_per_ohm_m_s": {"a": {"600 K": 8.7e-05, "900 K": 0.0058}, "b": {"600 K": 0.00021, "900 K": 0.012}, "c": {"600 K": 0.00025, "900 K": 0.013}}, "undoped_carriers_of_each_sign_per_cm3": {"600 K": 3300000000000000.0, "900 K": 2.4e+17}, "fermi_level_above_the_conduction_band_bottom_eV": {"300 K": [-0.08, -0.01, 0.07, 0.23], "600 K": [-0.23, -0.11, 0.02, 0.21], "900 K": [-0.41, -0.24, -0.05, 0.18]}, "conductivity_mass_in_electron_masses": {"300 K": [0.68, 0.69, 0.77, 1.2], "600 K": [0.89, 0.9, 0.96, 1.5], "900 K": [1.2, 1.2, 1.2, 1.7]}, "seebeck_mass_in_electron_masses": {"300 K": [0.94, 0.96, 1.2, 1.4], "600 K": [1.2, 1.3, 1.3, 1.4], "900 K": [1.4, 1.4, 1.4, 1.4]}, "highest_power_factor_over_relaxation_time_1e10_W_per_m_K2_s": {"300 K": 7.8, "600 K": 18, "900 K": 24}, "doping_at_that_power_factor_per_cm3": {"300 K": 2e+20, "600 K": 3e+20, "900 K": 4e+20}, "seebeck_coefficient_at_that_power_factor_microvolt_per_K": {"300 K": -106, "600 K": -154, "900 K": -175}, "gap_of_these_bands_eV": 1.05}, "ground_state": {"method": "r²SCAN+rVV10", "program": "dft", "energy_above_hull_meV_per_atom": 0, "magnetic_order": "none"}, "notes_on_the_results": {"notes": ["The undoped crystal's own electrons and holes change the coefficient by 10 μV/K or more up to 10¹⁸ per cm³ at 900 K, and the second set's often at heavier doping and lower temperature too. Those values hang on the gap, and on giving electrons and holes the same relaxation time. r²SCAN usually makes a gap too narrow. HSE06 gives these bands a gap of 1.37 eV.", "The bands have a gap of 1.05 eV, against a gap of 1.05 eV without spin–orbit coupling.", "Within 0.3 eV of their bottom, the conduction bands have minima at the zone-boundary point k = (0, 1, 0) (one valley) and at the zone-boundary point k = (1, 0, 0) (one valley, 0.07 eV higher). Here k is in the reciprocal axes of the conventional cell. Valleys with a barrier of under 15 meV between them count as one.", "The undoped values hang on the gap, and the coefficient above all on the assumption that electrons and holes have the same relaxation time. At 600 K they hold only for a perfect crystal, since a real one's defects can outnumber so few carriers. At 300 K the gap is too wide for the sums to give them.", "The remaining notes are on the crystal's structure and ground state.", "At its size, the gap in r²SCAN+rVV10 is typically 20 to 40% too narrow, by our tests, and can be under half the real one."]}, "run_times": {"this_property": ["r²SCAN single point, 2 runs (10 atoms): 8 s (32 k-points) and 12 s (128 k-points) on 4 vCPUs (Intel Xeon 6975P-C).", "r²SCAN single point with band energies, 2 runs (10 atoms, 32 k-points): 4 s (bands at 4 k-points) and 7 s (bands at 41 k-points) on 4 vCPUs.", "r²SCAN+SOC single point with band energies, 3 runs (10 atoms, 32 k-points): from 12 s (bands at 35 k-points) to 39 s (bands at 109 k-points) on 16 vCPUs (Intel Xeon), summing to 64 s.", "BoltzTraP2, band interpolation and Boltzmann transport (10 atoms, 6 bands, 148 irreducible k-points): 4 s on 4 vCPUs (Intel Xeon).", "BoltzTraP2, band interpolation and search for valleys (10 atoms, 6 bands, 148 irreducible k-points): 2 s on 4 vCPUs (Intel Xeon).", "Together these used 20 vCPU-minutes."]}}